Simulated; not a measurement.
{"formula": "Cs3Mo6O2(PO4)2(P2O7)4", "space_group": "P-1", "property": "magnetic ordering temperature, exchange couplings and magnons", "method": {"name": "r²SCAN linear response, with a classical Monte Carlo", "program": "The DFT code and UppASD 6.0.2"}, "notes": ["These values belong to the calculated collinear order, which may well not be the real one, and another order would have others.", "The spins are turned slightly, with all the electrons free to relax, and the energy is mapped on E = −Σ J e·e over pairs of unit vectors, so a positive J favours parallel spins.", "The response leaves out the U with which the crystal was relaxed.", "The Curie–Weiss temperature is much rougher than an ordering temperature, and can have the wrong sign where couplings compete.", "A coupling's neighbours are the number of such pairs that an atom of its first site has, on average.", "An element's sites are numbered as they come in the structure.", "The remaining notes are on the crystal's structure and ground state.", "r²SCAN+U can choose the wrong magnetic order, or give one to a crystal that really has none."], "caution": "Some of these results are doubtful; see the notes after them.", "values": {"curie_temperature_K": null, "mean_field_temperature_K": 675, "curie_weiss_temperature_K": 413, "model_keeps_the_order": true, "magnon_bandwidth_meV": 363, "spin_wave_stiffness_meV_Å2": 33, "exchange_stiffness_pJ_per_m": 0.2, "mean_spins_with_what_they_induce_μB": {"Mo1": 1.86, "Mo2": 2.1, "Mo3": 2.55}, "chief_couplings": [{"pair": "Mo1–Mo2", "distance_Å": 3.61, "neighbours": 1, "J_meV": 173.3}, {"pair": "Mo1–Mo1", "distance_Å": 4.98, "neighbours": 1, "J_meV": 2.5}, {"pair": "Mo1–Mo3", "distance_Å": 5.13, "neighbours": 2, "J_meV": 5.6}, {"pair": "Mo1–Mo3", "distance_Å": 6.08, "neighbours": 2, "J_meV": 0.5}, {"pair": "Mo2–Mo3", "distance_Å": 6.45, "neighbours": 1, "J_meV": 0.6}, {"pair": "Mo3–Mo3", "distance_Å": 6.47, "neighbours": 2, "J_meV": 6.4}]}, "structure": {"cell": {"a": 6.473, "b": 9.554, "c": 14.324, "alpha": 89.86, "beta": 91.44, "gamma": 105.96}, "sites": [["Cs", "1a", 0, 0, 0], ["Cs", "2i", 0.0381, 0.3752, 0.2842], ["Mo", "2i", 0.2648, 0.3351, 0.6126], ["Mo", "2i", 0.2832, 0.3697, 0.8639], ["Mo", "2i", 0.3794, 0.0407, 0.2499], ["P", "2i", 0.157, 0.0461, 0.7467], ["P", "2i", 0.2598, 0.7171, 0.1129], ["P", "2i", 0.286, 0.7648, 0.4105], ["P", "2i", 0.4883, 0.7195, 0.9388], ["P", "2i", 0.4945, 0.7032, 0.5753], ["O", "2i", 0.0237, 0.6326, 0.1033], ["O", "2i", 0.0539, 0.674, 0.4127], ["O", "2i", 0.071, 0.0558, 0.2447], ["O", "2i", 0.175, 0.128, 0.6535], ["O", "2i", 0.2129, 0.1489, 0.8313], ["O", "2i", 0.2572, 0.3947, 0.7352], ["O", "2i", 0.2888, 0.8509, 0.1716], ["O", "2i", 0.2952, 0.2848, 0.4753], ["O", "2i", 0.3021, 0.9436, 0.7474], ["O", "2i", 0.3224, 0.9144, 0.3685], ["O", "2i", 0.3354, 0.3178, 0.0019], ["O", "2i", 0.3362, 0.7743, 0.0101], ["O", "2i", 0.3472, 0.5491, 0.573], ["O", "2i", 0.3456, 0.5921, 0.8853], ["O", "2i", 0.3667, 0.7983, 0.5181], ["O", "2i", 0.3914, 0.6145, 0.1439], ["O", "2i", 0.4172, 0.6699, 0.3697], ["O", "2i", 0.4191, 0.1505, 0.1218], ["O", "2i", 0.4653, 0.237, 0.3268]], "relaxed_in": "r²SCAN+U (U = 2.7 eV on Mo)", "starting_structure": "a measured one from the Crystallography Open Database"}, "ground_state": {"method": "r²SCAN+U", "program": "dft", "energy_above_hull_meV_per_atom": 0, "magnetic_order": "ferromagnetic", "kind_of_order_is_decided_in_this_method": false}, "notes_on_the_results": {"notes": ["An oxide or a halide without a gap is often a false metal, whose couplings can be far from the real crystal's.", "In this calculation it is a metal.", "All of one atom's couplings add up to: Mo1 +187, Mo2 +171, Mo3 +23.0 meV. The model fades them out between 12 and 24 Å, and each sum is of the faded ones, though the chief couplings are given whole.", "In the model this order is stable against every small turn, so no spiral, canting or other order lies lower.", "In a classical Monte Carlo (UppASD) it orders at 32 K, against 675 K in mean field. Many other orders have almost the same energy, and the order in which the simulated sample began may only be frozen in, so the Monte Carlo's figure is an upper bound.", "The magnons are from linear spin-wave theory without anisotropy. Their stiffness is the geometric mean of three principal values that run from 13 to 100 meV Å². The higher magnons would be broadened by the electrons' spin flips.", "The response is on a k-mesh of 128 points, with a smearing of 0.1 eV.", "A metal's distant couplings converge slowly. In our test on 142 metals of up to 16 atoms, by the force theorem, a k-mesh 1.5 times as fine, with the couplings faded out by 36 Å, changed the mean-field temperature by a median 1%. It changed those stiffnesses and magnon speeds that we would give as values by a median 3%, and one in ten by over 14%, and it reversed the order's stability against small turns in 9 of the metals.", "The remaining notes are on the crystal's structure and ground state.", "The magnetic order is undecided, since the lowest states are too close to rank with confidence.", "The ground state's Fermi level lies about 0.2 eV below a gap of about 0.6 eV, with 1 hole between them for every 57 atoms.", "The crystal comes out as a metal with its U, which suits insulators: a U favours moments, and an order of charges or orbitals that would open a gap can be missed."]}, "run_times": {"this_property": ["r²SCAN single point (57 atoms, 24 k-points, spin-polarised, light settings): 74 s on 16 vCPUs (AMD EPYC).", "r²SCAN single point with exchange couplings (57 atoms, 128 k-points, spin-polarised): 4.5 min on 60 vCPUs (Intel Xeon).", "UppASD, classical Heisenberg Monte Carlo temperature scan with the model's ground state and spin waves (6 spins and 1,239 couplings per cell, supercells of some thousands of spins): 3.9 min on 2 vCPUs (Intel Xeon).", "Together these used 5.0 vCPU-hours."]}}